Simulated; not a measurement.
{"formula": "LaAl4", "space_group": "I4/mmm", "property": "orbital make-up of the electronic states", "method": {"name": "r²SCAN, with Löwdin's projections of the states", "program": "our DFT code", "known_error": "In our tests on 61 crystals, our DFT code and VASP agreed within 0.05 eV on a centre and 1 point on a share nine times in ten, but another choice of orbitals often changes a share by 10 to 60% of itself, and typically moves a centre by 0.1 eV, or by 0.3 for an early metal's d and 0.7 for a metal's p."}, "notes": ["Our DFT code projects the states on free atoms' orbitals, made orthogonal by Löwdin's method, and our own script averages over energy, so counts and shares are approximate.", "A shell's centre is the mean energy of the middle 80% of its filled states, over all its element's atoms, and its marks are the means around their 10% and 90% points. Its count includes its share of the bonds, so a formally empty shell has one too.", "Energies are from the Fermi level, and states are counted down to −12 eV, or −17 for La 5d and Al 3p. A shell may have gaps between its marks, so its centre is a mean and needn't be a level. Weight in a distant band can pull a mark far out, and the centre too.", "Densities of states are of both spins, and are converged to about 5%, except beside narrow peaks and in dips. Those at the Fermi level are averaged over about 0.1 eV, so beside a steep edge they take in its tail.", "The rest of the states lies in shells that aren't named, such as most elements' outer s, or in no orbital, as between the atoms. Most metals' empty p shells aren't projected on, so their neighbours' counts and shares take in part of that weight.", "The d shell of La is wide enough to take in part of the neighbours' states, so its weight in the filled states and at the Fermi level can be too high.", "The f shell of La is empty in the free atom, so its count is mixed in from other states, and its weight in the filled states and at the Fermi level depends much on the projection."], "values": {"filled_shells": {"La 5d": {"electrons_per_atom": 2.3, "centre_eV": -2.43, "lower_mark_eV": -6.3, "upper_mark_eV": -0.3}, "La 4f": {"electrons_per_atom": 0.2, "centre_eV": -1.31, "lower_mark_eV": -4.3, "upper_mark_eV": -0.1}, "Al 3p": {"electrons_per_atom": 2.1, "centre_eV": -3.46, "lower_mark_eV": -7.4, "upper_mark_eV": -1.1}}, "states_at_the_fermi_level_per_eV_per_atom": 0.5, "mean_states_per_eV_per_atom_in_ranges_from_the_fermi_level": {"−1.5 to 0 eV": 0.31, "−0.3 to 0 eV": 0.53, "0 to 0.3 eV": 0.44, "0 to 1.5 eV": 0.65}, "shares_at_the_fermi_level_percent": {"Al 3p": 36, "La 5d": 33, "La 4f": 7, "the rest": 23}, "states_at_the_fermi_level_per_eV_per_atom_of_its_element": {"La 5d": 0.83, "La 4f": 0.18, "Al 3p": 0.23}}, "structure": {"cell": {"a": 4.351, "c": 11.198}, "sites": [["La", "2a", 0, 0, 0], ["Al", "4d", 0, 0.5, 0.25], ["Al", "4e", 0, 0, 0.3853]], "relaxed_in": "r²SCAN", "starting_structure": "a calculated one from the Materials Project"}, "ground_state": {"method": "r²SCAN", "program": "our DFT code", "energy_above_hull_meV_per_atom": 5, "magnetic_order": "none"}, "notes_on_the_results": {"notes": ["Within 1.5 eV of the Fermi level the density of states, per eV and atom and averaged over about 0.1 eV, is highest (0.94) at the upper end of that range. Within 1.5 eV of the Fermi level it is lowest (0.19) at −1.05 eV."]}, "run_times": {"this_property": ["Our DFT code, r²SCAN single point with density of states (5 atoms, 9×9×9 k-mesh, 16×16×16 k-mesh for the density of states): 14 s on 4 vCPUs (AMD EPYC)."]}}